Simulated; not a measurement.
{"material": "monolayer GaS on CuZn(110)", "family": "contacts to monolayer semiconductors", "design": {"channel": "GaS", "contact": "CuZn", "face": null}, "system": "monolayer GaS on CuZn(110)", "channel": "GaS", "contact": "CuZn", "contact_structure": "B2", "contact_face": "(110)", "method": "One unstrained sheet on a slab of the contact, relaxed in r²SCAN+rVV10 by our DFT code, with 0.1 eV of Gaussian smearing, from a structure that the learned potential PET-MAD had chosen and relaxed. The free sheet's HSE06 band edges, with spin–orbit shifts from r²SCAN in VASP, are placed by the electrostatic potential at the sheet's innermost atoms. The values are the cells' weighted mean.", "check_against_measurements": {"summary": "Against published spectra of 18 monolayers on clean conductors (such as those of Bruix et al.), hole barriers were 0.20 eV off (root mean square, and 0.64 at worst), and the change from one channel to another 0.13 eV off, while three monolayer transistors' electron barriers (Xing et al. and Liu et al.) were 0.16 to 0.63 eV under the calculated ones. The change from one contact to another is much less sure: in those spectra it was 0.23 eV off, no better than predicting no change (0.20), and in devices, mostly of thicker flakes that were calculated as one sheet, it was 0.34 eV off against 0.42, a gain that rests on one laboratory's series, with only 5 of 14 large calculated changes measured at half their size or more. One more measured contact gave no result, as its relaxation didn't settle. A later comparison, with one spectrum each of MoSSe, WSSe, PtTe₂, phosphorene, arsenene and PbI₂ (such as that of Sakano et al.), was worse: their hole barriers were 0.38 eV off (0.73 for phosphorene), and a change of channel 0.41 eV, against 0.73 for predicting none. Beyond those, only the dichalcogenides of Mo and W, PtSe₂, InSe and GaSe were compared. The other properties, the metallic compounds and most of the other contacts weren't.", "properties": {"electron barrier": {"bar": "missed, with an error of 0.23 eV in a change of contact in spectra, against 0.20 for predicting no change, though it met the bar in devices and, over all the spectra, for a change of channel", "least_change_taken_as_resolved": "0.45 eV"}, "hole barrier": {"bar": "missed, with an error of 0.23 eV in a change of contact in spectra, against 0.20 for predicting no change, though it met the bar in devices and, over all the spectra, for a change of channel", "least_change_taken_as_resolved": "0.45 eV"}}, "failed": {"a barrier's change between two contacts, against spectra": "an error in a change of 0.23 eV, against a bar of 0.40 and 0.20 for predicting no change, though it beat that against devices"}}, "limits": "This is an ideal, clean and static contact to an undoped sheet, unlike a metal that is evaporated straight onto one. The free sheet's edges are moved rigidly, which leaves out the contact's screening of the gap and the mixing of their states. Barriers read from transistors can be far lower. Only pure Fe, Co and Ni have spin, and no charge density wave is looked for, though a contact's free top layer can relax into one. The sheet can shift one thin slab's work function by up to about 0.3 eV.", "definitions": "The electron barrier is the sheet's conduction edge less the Fermi level, and the hole barrier the Fermi level less its valence edge. The spacing is between the two facing planes of atoms. The work of separation parts the two without letting either relax.", "free_sheet": {"structure": "GaSe type", "lattice_A": [3.576, 3.576], "ionisation_energy_eV": 6.808, "electron_affinity_eV": 3.534}, "values": {"electron_barrier_eV": 0.868, "hole_barrier_eV": 2.407, "work_function_of_slab_underside_eV": 4.848, "vacuum_level_change_on_adding_sheet_eV": -0.431, "rigid_work_of_separation_J_per_m2": 0.302, "spacing_between_outer_planes_A": 3.305}, "cells": [{"contact_thickness": "5 planes", "contact_strains": [0.0387, -0.0259], "area_A2": 132.89, "weight": 0.5, "values": {"electron_barrier_eV": 0.85, "hole_barrier_eV": 2.425, "work_function_of_slab_underside_eV": 4.85, "vacuum_level_change_on_adding_sheet_eV": -0.45, "rigid_work_of_separation_J_per_m2": 0.307, "spacing_between_outer_planes_A": 3.267}, "largest_force_eV_per_A": 0.028, "structure_from_learned_potential": {"cell_A": [[0.0, 12.387, 0.0], [-10.728, -6.194, 0.0], [0.0, 0.0, 29.765]], "symbols": ["Ga", "Ga", "S", "S", "Ga", "Ga", "S", "S", "Ga", "Ga", "S", "S", "Ga", "Ga", "S", "S", "Ga", "Ga", "S", "S", "Ga", "Ga", "S", "S", "Ga", "Ga", "S", "S", "Ga", "Ga", "S", "S", "Ga", "Ga", "S", "S", "Ga", "Ga", "S", "S", "Ga", "Ga", "S", "S", "Ga", "Ga", "S", "S", "Zn", "Zn", "Zn", "Zn", "Zn", "Zn", "Zn", "Zn", "Zn", "Zn", "Zn", "Cu", "Cu", "Cu", "Cu", "Cu", "Cu", "Cu", "Cu", "Cu", "Cu", "Cu", "Zn", "Zn", "Zn", "Zn", "Zn", "Zn", "Zn", "Zn", "Zn", "Zn", "Zn", "Cu", "Cu", "Cu", "Cu", "Cu", "Cu", "Cu", "Cu", "Cu", "Cu", "Cu", "Zn", "Zn", "Zn", "Zn", "Zn", "Zn", "Zn", "Zn", "Zn", "Zn", "Zn", "Cu", "Cu", "Cu", "Cu", "Cu", "Cu", "Cu", "Cu", "Cu", "Cu", "Cu", "Zn", "Zn", "Zn", "Zn", "Zn", "Zn", "Zn", "Zn", "Zn", "Zn", "Zn", "Cu", "Cu", "Cu", "Cu", "Cu", "Cu", "Cu", "Cu", "Cu", "Cu", "Cu", "Zn", "Zn", "Zn", "Zn", "Zn", "Zn", "Zn", "Zn", "Zn", "Zn", "Zn", "Cu", "Cu", "Cu", "Cu", "Cu", "Cu", "Cu", "Cu", "Cu", "Cu", "Cu"], "positions_A": [[-13.104, 2.912, 21.658], [-13.116, 2.914, 19.199], [-13.11, 4.974, 22.739], [-13.112, 4.993, 18.079], [-9.527, 2.898, 21.678], [-9.531, 2.896, 19.229], [-9.525, 4.973, 22.736], [-9.532, 4.956, 18.124], [-11.318, 6.002, 21.669], [-11.325, 6.007, 19.214], [-11.323, 8.067, 22.745], [-11.299, 8.071, 18.098], [-13.111, 9.093, 21.662], [-13.106, 9.093, 19.193], [-13.115, 11.156, 22.745], [-13.077, 11.15, 18.078], [-7.731, 6.001, 21.66], [-7.732, 5.99, 19.198], [-7.735, 8.066, 22.742], [-7.745, 8.078, 18.116], [-9.529, 9.102, 21.684], [-9.531, 9.094, 19.234], [-9.528, 11.166, 22.764], [-9.531, 11.172, 18.152], [-11.321, 12.193, 21.69], [-11.33, 12.194, 19.246], [-11.324, 14.267, 22.752], [-11.324, 14.251, 18.124], [-4.166, 5.989, 21.648], [-4.165, 5.975, 19.178], [-4.162, 8.058, 22.722], [-4.162, 8.052, 18.088], [-5.95, 9.103, 21.661], [-5.943, 9.097, 19.205], [-5.944, 11.164, 22.747], [-5.96, 11.169, 18.096], [-7.739, 12.194, 21.684], [-7.727, 12.197, 19.234], [-7.734, 14.264, 22.752], [-7.743, 14.249, 18.123], [-4.167, 12.208, 21.663], [-4.17, 12.21, 19.196], [-4.165, 14.263, 22.753], [-4.175, 14.271, 18.051], [-5.947, 15.293, 21.667], [-5.948, 15.292, 19.208], [-5.949, 17.358, 22.743], [-5.964, 17.334, 18.055], [0.013, 0.004, 15.248], [-1.948, 2.239, 15.246], [-4.862, -0.541, 15.256], [-7.8, -3.363, 15.318], [-0.961, 7.323, 15.324], [-3.9, 4.494, 15.241], [-6.807, 1.709, 15.3], [-9.745, -1.116, 15.394], [-2.912, 9.564, 15.245], [-5.849, 6.789, 15.245], [-8.764, 3.937, 15.282], [-2.422, -0.303, 15.306], [-4.368, 1.968, 15.433], [-7.307, -0.837, 15.227], [-10.238, -3.649, 15.236], [-3.4, 7.038, 15.247], [-6.334, 4.265, 15.327], [-9.248, 1.405, 15.196], [-1.458, 4.788, 15.295], [-5.355, -3.072, 15.213], [-8.28, 6.481, 15.213], [-0.477, 9.861, 15.208], [-9.265, -4.786, 13.26], [-0.488, 3.66, 13.26], [-3.413, 0.845, 13.26], [-6.339, -1.971, 13.26], [-10.24, 2.534, 13.26], [-2.438, 5.912, 13.26], [-5.364, 3.097, 13.26], [-8.29, 0.282, 13.26], [-1.463, 10.98, 13.26], [-4.389, 8.164, 13.26], [-7.314, 5.349, 13.26], [-0.975, 1.126, 13.185], [-2.926, 3.378, 13.185], [-5.852, 0.563, 13.185], [-8.777, -2.252, 13.185], [-1.95, 8.446, 13.185], [-4.876, 5.631, 13.185], [-7.802, 2.815, 13.185], [0.0, 6.194, 13.185], [-3.901, -1.689, 13.185], [-6.827, 7.883, 13.185], [-9.752, 5.068, 13.185], [-7.802, -3.378, 11.152], [-9.752, -1.126, 11.152], [-1.95, 2.252, 11.152], [-4.876, -0.563, 11.152], [-8.777, 3.941, 11.152], [-0.975, 7.32, 11.152], [-3.901, 4.504, 11.152], [-6.827, 1.689, 11.152], [-10.728, -6.194, 11.152], [-2.926, 9.572, 11.152], [-5.852, 6.757, 11.152], [-10.24, -3.66, 11.246], [-1.463, 4.786, 11.246], [-4.389, 1.971, 11.246], [-7.314, -0.845, 11.246], [-0.488, 9.854, 11.246], [-3.413, 7.038, 11.246], [-6.339, 4.223, 11.246], [-9.265, 1.408, 11.246], [-2.438, -0.282, 11.246], [-5.364, -3.097, 11.246], [-8.29, 6.475, 11.246], [-6.339, -1.971, 9.208], [-8.29, 0.282, 9.208], [-0.488, 3.66, 9.208], [-3.413, 0.845, 9.208], [-7.314, 5.349, 9.208], [-10.24, 2.534, 9.208], [-2.438, 5.912, 9.208], [-5.364, 3.097, 9.208], [-9.265, -4.786, 9.208], [-1.463, 10.98, 9.208], [-4.389, 8.164, 9.208], [-8.777, -2.252, 9.107], [0.0, 6.194, 9.107], [-2.926, 3.378, 9.107], [-5.852, 0.563, 9.107], [-9.752, 5.068, 9.107], [-1.95, 8.446, 9.107], [-4.876, 5.631, 9.107], [-7.802, 2.815, 9.107], [-0.975, 1.126, 9.107], [-3.901, -1.689, 9.107], [-6.827, 7.883, 9.107], [-4.876, -0.563, 7.0], [-6.827, 1.689, 7.0], [-9.752, -1.126, 7.0], [-1.95, 2.252, 7.0], [-5.852, 6.757, 7.0], [-8.777, 3.941, 7.0], [-0.975, 7.32, 7.0], [-3.901, 4.504, 7.0], [-7.802, -3.378, 7.0], [-10.728, -6.194, 7.0], [-2.926, 9.572, 7.0], [-7.314, -0.845, 7.2], [-9.265, 1.408, 7.2], [-1.463, 4.786, 7.2], [-4.389, 1.971, 7.2], [-8.29, 6.475, 7.2], [-0.488, 9.854, 7.2], [-3.413, 7.038, 7.2], [-6.339, 4.223, 7.2], [-10.24, -3.66, 7.2], [-2.438, -0.282, 7.2], [-5.364, -3.097, 7.2]]}, "structure_after_dft": {"cell_A": [[0.0, 12.387, 0.0], [-10.728, -6.194, 0.0], [0.0, 0.0, 29.765]], "symbols": ["Ga", "Ga", "S", "S", "Ga", "Ga", "S", "S", "Ga", "Ga", "S", "S", "Ga", "Ga", "S", "S", "Ga", "Ga", "S", "S", "Ga", "Ga", "S", "S", "Ga", "Ga", "S", "S", "Ga", "Ga", "S", "S", "Ga", "Ga", "S", "S", "Ga", "Ga", "S", "S", "Ga", "Ga", "S", "S", "Ga", "Ga", "S", "S", "Zn", "Zn", "Zn", "Zn", "Zn", "Zn", "Zn", "Zn", "Zn", "Zn", "Zn", "Cu", "Cu", "Cu", "Cu", "Cu", "Cu", "Cu", "Cu", "Cu", "Cu", "Cu", "Zn", "Zn", "Zn", "Zn", "Zn", "Zn", "Zn", "Zn", "Zn", "Zn", "Zn", "Cu", "Cu", "Cu", "Cu", "Cu", "Cu", "Cu", "Cu", "Cu", "Cu", "Cu", "Zn", "Zn", "Zn", "Zn", "Zn", "Zn", "Zn", "Zn", "Zn", "Zn", "Zn", "Cu", "Cu", "Cu", "Cu", "Cu", "Cu", "Cu", "Cu", "Cu", "Cu", "Cu", "Zn", "Zn", "Zn", "Zn", "Zn", "Zn", "Zn", "Zn", "Zn", "Zn", "Zn", "Cu", "Cu", "Cu", "Cu", "Cu", "Cu", "Cu", "Cu", "Cu", "Cu", "Cu", "Zn", "Zn", "Zn", "Zn", "Zn", "Zn", "Zn", "Zn", "Zn", "Zn", "Zn", "Cu", "Cu", "Cu", "Cu", "Cu", "Cu", "Cu", "Cu", "Cu", "Cu", "Cu"], "positions_A": [[-13.125, 2.886, 21.911], [-13.13, 2.888, 19.472], [-13.125, 4.951, 22.985], [-13.127, 4.955, 18.385], [-9.547, 2.881, 21.907], [-9.55, 2.878, 19.47], [-9.546, 4.948, 22.977], [-9.546, 4.946, 18.398], [-11.336, 5.981, 21.909], [-11.34, 5.98, 19.472], [-11.337, 8.045, 22.983], [-11.335, 8.047, 18.393], [-13.128, 9.075, 21.911], [-13.129, 9.074, 19.471], [-13.124, 11.14, 22.986], [-13.12, 11.135, 18.385], [-7.758, 5.986, 21.905], [-7.755, 5.981, 19.469], [-7.76, 8.048, 22.982], [-7.76, 8.051, 18.396], [-9.55, 9.081, 21.91], [-9.55, 9.082, 19.472], [-9.55, 11.143, 22.987], [-9.55, 11.147, 18.387], [-11.338, 12.172, 21.911], [-11.34, 12.172, 19.471], [-11.337, 14.239, 22.982], [-11.342, 14.236, 18.39], [-4.183, 5.978, 21.91], [-4.177, 5.977, 19.471], [-4.184, 8.044, 22.984], [-4.183, 8.042, 18.391], [-5.97, 9.079, 21.909], [-5.966, 9.085, 19.472], [-5.972, 11.142, 22.984], [-5.972, 11.148, 18.389], [-7.762, 12.173, 21.91], [-7.759, 12.176, 19.472], [-7.761, 14.238, 22.984], [-7.756, 14.238, 18.393], [-4.185, 12.179, 21.911], [-4.184, 12.184, 19.471], [-4.187, 14.241, 22.99], [-4.186, 14.243, 18.375], [-5.973, 15.272, 21.91], [-5.966, 15.271, 19.472], [-5.974, 17.338, 22.983], [-5.971, 17.333, 18.388], [0.002, -0.005, 15.166], [-1.95, 2.245, 15.171], [-4.874, -0.562, 15.175], [-7.8, -3.382, 15.194], [-0.976, 7.32, 15.205], [-3.901, 4.51, 15.17], [-6.832, 1.691, 15.194], [-9.75, -1.129, 15.228], [-2.925, 9.569, 15.168], [-5.852, 6.762, 15.167], [-8.778, 3.944, 15.179], [-2.434, -0.29, 15.075], [-4.393, 1.977, 15.091], [-7.314, -0.846, 15.051], [-10.239, -3.663, 15.056], [-3.413, 7.042, 15.059], [-6.339, 4.225, 15.075], [-9.268, 1.405, 15.044], [-1.46, 4.784, 15.068], [-5.364, -3.094, 15.048], [-8.289, 6.478, 15.05], [-0.486, 9.853, 15.048], [-9.265, -4.786, 13.08], [-0.488, 3.66, 13.08], [-3.413, 0.845, 13.08], [-6.339, -1.971, 13.08], [-10.24, 2.534, 13.08], [-2.438, 5.912, 13.08], [-5.364, 3.097, 13.08], [-8.29, 0.282, 13.08], [-1.463, 10.98, 13.08], [-4.389, 8.164, 13.08], [-7.314, 5.349, 13.08], [-0.975, 1.126, 13.089], [-2.926, 3.378, 13.089], [-5.852, 0.563, 13.089], [-8.777, -2.252, 13.089], [-1.95, 8.446, 13.089], [-4.876, 5.631, 13.089], [-7.802, 2.815, 13.089], [0.0, 6.194, 13.089], [-3.901, -1.689, 13.089], [-6.827, 7.883, 13.089], [-9.752, 5.068, 13.089], [-7.802, -3.378, 11.057], [-9.752, -1.126, 11.057], [-1.95, 2.252, 11.057], [-4.876, -0.563, 11.057], [-8.777, 3.941, 11.057], [-0.975, 7.32, 11.057], [-3.901, 4.504, 11.057], [-6.827, 1.689, 11.057], [-10.728, -6.194, 11.057], [-2.926, 9.572, 11.057], [-5.852, 6.757, 11.057], [-10.24, -3.66, 11.072], [-1.463, 4.786, 11.072], [-4.389, 1.971, 11.072], [-7.314, -0.845, 11.072], [-0.488, 9.854, 11.072], [-3.413, 7.038, 11.072], [-6.339, 4.223, 11.072], [-9.265, 1.408, 11.072], [-2.438, -0.282, 11.072], [-5.364, -3.097, 11.072], [-8.29, 6.475, 11.072], [-6.339, -1.971, 9.061], [-8.29, 0.282, 9.061], [-0.488, 3.66, 9.061], [-3.413, 0.845, 9.061], [-7.314, 5.349, 9.061], [-10.24, 2.534, 9.061], [-2.438, 5.912, 9.061], [-5.364, 3.097, 9.061], [-9.265, -4.786, 9.061], [-1.463, 10.98, 9.061], [-4.389, 8.164, 9.061], [-8.777, -2.252, 9.021], [0.0, 6.194, 9.021], [-2.926, 3.378, 9.021], [-5.852, 0.563, 9.021], [-9.752, 5.068, 9.021], [-1.95, 8.446, 9.021], [-4.876, 5.631, 9.021], [-7.802, 2.815, 9.021], [-0.975, 1.126, 9.021], [-3.901, -1.689, 9.021], [-6.827, 7.883, 9.021], [-4.876, -0.563, 6.918], [-6.827, 1.689, 6.918], [-9.752, -1.126, 6.918], [-1.95, 2.252, 6.918], [-5.852, 6.757, 6.918], [-8.777, 3.941, 6.918], [-0.975, 7.32, 6.918], [-3.901, 4.504, 6.918], [-7.802, -3.378, 6.918], [-10.728, -6.194, 6.918], [-2.926, 9.572, 6.918], [-7.314, -0.845, 7.084], [-9.265, 1.408, 7.084], [-1.463, 4.786, 7.084], [-4.389, 1.971, 7.084], [-8.29, 6.475, 7.084], [-0.488, 9.854, 7.084], [-3.413, 7.038, 7.084], [-6.339, 4.223, 7.084], [-10.24, -3.66, 7.084], [-2.438, -0.282, 7.084], [-5.364, -3.097, 7.084]]}}, {"contact_thickness": "6 planes", "contact_strains": [0.0387, -0.0259], "area_A2": 132.89, "weight": 0.5, "values": {"electron_barrier_eV": 0.885, "hole_barrier_eV": 2.389, "work_function_of_slab_underside_eV": 4.847, "vacuum_level_change_on_adding_sheet_eV": -0.412, "rigid_work_of_separation_J_per_m2": 0.296, "spacing_between_outer_planes_A": 3.343}, "largest_force_eV_per_A": 0.019, "structure_from_learned_potential": {"cell_A": [[0.0, 12.387, 0.0], [-10.728, -6.194, 0.0], [0.0, 0.0, 31.845]], "symbols": ["Ga", "Ga", "S", "S", "Ga", "Ga", "S", "S", "Ga", "Ga", "S", "S", "Ga", "Ga", "S", "S", "Ga", "Ga", "S", "S", "Ga", "Ga", "S", "S", "Ga", "Ga", "S", "S", "Ga", "Ga", "S", "S", "Ga", "Ga", "S", "S", "Ga", "Ga", "S", "S", "Ga", "Ga", "S", "S", "Ga", "Ga", "S", "S", "Zn", "Zn", "Zn", "Zn", "Zn", "Zn", "Zn", "Zn", "Zn", "Zn", "Zn", "Cu", "Cu", "Cu", "Cu", "Cu", "Cu", "Cu", "Cu", "Cu", "Cu", "Cu", "Zn", "Zn", "Zn", "Zn", "Zn", "Zn", "Zn", "Zn", "Zn", "Zn", "Zn", "Cu", "Cu", "Cu", "Cu", "Cu", "Cu", "Cu", "Cu", "Cu", "Cu", "Cu", "Zn", "Zn", "Zn", "Zn", "Zn", "Zn", "Zn", "Zn", "Zn", "Zn", "Zn", "Cu", "Cu", "Cu", "Cu", "Cu", "Cu", "Cu", "Cu", "Cu", "Cu", "Cu", "Zn", "Zn", "Zn", "Zn", "Zn", "Zn", "Zn", "Zn", "Zn", "Zn", "Zn", "Cu", "Cu", "Cu", "Cu", "Cu", "Cu", "Cu", "Cu", "Cu", "Cu", "Cu", "Zn", "Zn", "Zn", "Zn", "Zn", "Zn", "Zn", "Zn", "Zn", "Zn", "Zn", "Cu", "Cu", "Cu", "Cu", "Cu", "Cu", "Cu", "Cu", "Cu", "Cu", "Cu", "Zn", "Zn", "Zn", "Zn", "Zn", "Zn", "Zn", "Zn", "Zn", "Zn", "Zn", "Cu", "Cu", "Cu", "Cu", "Cu", "Cu", "Cu", "Cu", "Cu", "Cu", "Cu"], "positions_A": [[-19.548, 3.21, 23.766], [-19.56, 3.214, 21.314], [-19.548, 5.274, 24.844], [-19.549, 5.274, 20.2], [-15.964, 3.211, 23.756], [-15.954, 3.204, 21.297], [-15.963, 5.272, 24.843], [-15.956, 5.286, 20.213], [-17.756, 6.3, 23.774], [-17.759, 6.295, 21.318], [-17.754, 8.369, 24.845], [-17.75, 8.354, 20.216], [-19.54, 9.397, 23.762], [-19.552, 9.398, 21.308], [-19.546, 11.467, 24.831], [-19.538, 11.461, 20.194], [-14.178, 6.31, 23.765], [-14.164, 6.319, 21.312], [-14.173, 8.376, 24.837], [-14.192, 8.367, 20.173], [-15.965, 9.398, 23.764], [-15.958, 9.399, 21.31], [-15.961, 11.471, 24.825], [-15.977, 11.459, 20.198], [-17.755, 12.5, 23.761], [-17.761, 12.5, 21.308], [-17.754, 14.567, 24.834], [-17.764, 14.579, 20.214], [-10.603, 6.311, 23.754], [-10.607, 6.314, 21.289], [-10.609, 8.371, 24.835], [-10.59, 8.376, 20.153], [-12.39, 9.401, 23.743], [-12.388, 9.396, 21.273], [-12.394, 11.463, 24.825], [-12.383, 11.451, 20.145], [-14.172, 12.498, 23.739], [-14.168, 12.488, 21.273], [-14.176, 14.561, 24.824], [-14.174, 14.566, 20.176], [-10.606, 12.494, 23.754], [-10.616, 12.494, 21.301], [-10.606, 14.562, 24.828], [-10.606, 14.559, 20.193], [-12.391, 15.6, 23.751], [-12.391, 15.602, 21.295], [-12.387, 17.663, 24.833], [-12.401, 17.676, 20.178], [0.015, -0.007, 17.365], [-1.927, 2.282, 17.372], [-4.873, -0.568, 17.493], [-7.777, -3.366, 17.435], [-0.96, 7.351, 17.39], [-3.9, 4.504, 17.382], [-6.81, 1.706, 17.49], [-9.746, -1.139, 17.429], [-2.917, 9.589, 17.406], [-5.84, 6.768, 17.389], [-8.763, 3.943, 17.399], [-2.436, -0.259, 17.249], [-4.37, 1.961, 17.258], [-7.306, -0.832, 17.19], [-10.21, -3.684, 17.335], [-3.397, 7.039, 17.21], [-6.335, 4.233, 17.198], [-9.24, 1.402, 17.193], [-1.466, 4.835, 17.343], [-5.348, -3.09, 17.174], [-8.278, 6.491, 17.213], [-0.477, 9.866, 17.2], [-9.265, -4.786, 15.22], [-0.488, 3.66, 15.22], [-3.413, 0.845, 15.22], [-6.339, -1.971, 15.22], [-10.24, 2.534, 15.22], [-2.438, 5.912, 15.22], [-5.364, 3.097, 15.22], [-8.29, 0.282, 15.22], [-1.463, 10.98, 15.22], [-4.389, 8.164, 15.22], [-7.314, 5.349, 15.22], [-0.975, 1.126, 15.344], [-2.926, 3.378, 15.344], [-5.852, 0.563, 15.344], [-8.777, -2.252, 15.344], [-1.95, 8.446, 15.344], [-4.876, 5.631, 15.344], [-7.802, 2.815, 15.344], [0.0, 6.194, 15.344], [-3.901, -1.689, 15.344], [-6.827, 7.883, 15.344], [-9.752, 5.068, 15.344], [-7.802, -3.378, 13.298], [-9.752, -1.126, 13.298], [-1.95, 2.252, 13.298], [-4.876, -0.563, 13.298], [-8.777, 3.941, 13.298], [-0.975, 7.32, 13.298], [-3.901, 4.504, 13.298], [-6.827, 1.689, 13.298], [-10.728, -6.194, 13.298], [-2.926, 9.572, 13.298], [-5.852, 6.757, 13.298], [-10.24, -3.66, 13.183], [-1.463, 4.786, 13.183], [-4.389, 1.971, 13.183], [-7.314, -0.845, 13.183], [-0.488, 9.854, 13.183], [-3.413, 7.038, 13.183], [-6.339, 4.223, 13.183], [-9.265, 1.408, 13.183], [-2.438, -0.282, 13.183], [-5.364, -3.097, 13.183], [-8.29, 6.475, 13.183], [-6.339, -1.971, 11.15], [-8.29, 0.282, 11.15], [-0.488, 3.66, 11.15], [-3.413, 0.845, 11.15], [-7.314, 5.349, 11.15], [-10.24, 2.534, 11.15], [-2.438, 5.912, 11.15], [-5.364, 3.097, 11.15], [-9.265, -4.786, 11.15], [-1.463, 10.98, 11.15], [-4.389, 8.164, 11.15], [-8.777, -2.252, 11.27], [0.0, 6.194, 11.27], [-2.926, 3.378, 11.27], [-5.852, 0.563, 11.27], [-9.752, 5.068, 11.27], [-1.95, 8.446, 11.27], [-4.876, 5.631, 11.27], [-7.802, 2.815, 11.27], [-0.975, 1.126, 11.27], [-3.901, -1.689, 11.27], [-6.827, 7.883, 11.27], [-4.876, -0.563, 9.226], [-6.827, 1.689, 9.226], [-9.752, -1.126, 9.226], [-1.95, 2.252, 9.226], [-5.852, 6.757, 9.226], [-8.777, 3.941, 9.226], [-0.975, 7.32, 9.226], [-3.901, 4.504, 9.226], [-7.802, -3.378, 9.226], [-10.728, -6.194, 9.226], [-2.926, 9.572, 9.226], [-7.314, -0.845, 9.101], [-9.265, 1.408, 9.101], [-1.463, 4.786, 9.101], [-4.389, 1.971, 9.101], [-8.29, 6.475, 9.101], [-0.488, 9.854, 9.101], [-3.413, 7.038, 9.101], [-6.339, 4.223, 9.101], [-10.24, -3.66, 9.101], [-2.438, -0.282, 9.101], [-5.364, -3.097, 9.101], [-3.413, 0.845, 7.0], [-5.364, 3.097, 7.0], [-8.29, 0.282, 7.0], [-0.488, 3.66, 7.0], [-4.389, 8.164, 7.0], [-7.314, 5.349, 7.0], [-10.24, 2.534, 7.0], [-2.438, 5.912, 7.0], [-6.339, -1.971, 7.0], [-9.265, -4.786, 7.0], [-1.463, 10.98, 7.0], [-5.852, 0.563, 7.215], [-7.802, 2.815, 7.215], [0.0, 6.194, 7.215], [-2.926, 3.378, 7.215], [-6.827, 7.883, 7.215], [-9.752, 5.068, 7.215], [-1.95, 8.446, 7.215], [-4.876, 5.631, 7.215], [-8.777, -2.252, 7.215], [-0.975, 1.126, 7.215], [-3.901, -1.689, 7.215]]}, "structure_after_dft": {"cell_A": [[0.0, 12.387, 0.0], [-10.728, -6.194, 0.0], [0.0, 0.0, 31.845]], "symbols": ["Ga", "Ga", "S", "S", "Ga", "Ga", "S", "S", "Ga", "Ga", "S", "S", "Ga", "Ga", "S", "S", "Ga", "Ga", "S", "S", "Ga", "Ga", "S", "S", "Ga", "Ga", "S", "S", "Ga", "Ga", "S", "S", "Ga", "Ga", "S", "S", "Ga", "Ga", "S", "S", "Ga", "Ga", "S", "S", "Ga", "Ga", "S", "S", "Zn", "Zn", "Zn", "Zn", "Zn", "Zn", "Zn", "Zn", "Zn", "Zn", "Zn", "Cu", "Cu", "Cu", "Cu", "Cu", "Cu", "Cu", "Cu", "Cu", "Cu", "Cu", "Zn", "Zn", "Zn", "Zn", "Zn", "Zn", "Zn", "Zn", "Zn", "Zn", "Zn", "Cu", "Cu", "Cu", "Cu", "Cu", "Cu", "Cu", "Cu", "Cu", "Cu", "Cu", "Zn", "Zn", "Zn", "Zn", "Zn", "Zn", "Zn", "Zn", "Zn", "Zn", "Zn", "Cu", "Cu", "Cu", "Cu", "Cu", "Cu", "Cu", "Cu", "Cu", "Cu", "Cu", "Zn", "Zn", "Zn", "Zn", "Zn", "Zn", "Zn", "Zn", "Zn", "Zn", "Zn", "Cu", "Cu", "Cu", "Cu", "Cu", "Cu", "Cu", "Cu", "Cu", "Cu", "Cu", "Zn", "Zn", "Zn", "Zn", "Zn", "Zn", "Zn", "Zn", "Zn", "Zn", "Zn", "Cu", "Cu", "Cu", "Cu", "Cu", "Cu", "Cu", "Cu", "Cu", "Cu", "Cu", "Zn", "Zn", "Zn", "Zn", "Zn", "Zn", "Zn", "Zn", "Zn", "Zn", "Zn", "Cu", "Cu", "Cu", "Cu", "Cu", "Cu", "Cu", "Cu", "Cu", "Cu", "Cu"], "positions_A": [[-19.601, 3.145, 24.031], [-19.605, 3.145, 21.594], [-19.598, 5.21, 25.103], [-19.604, 5.207, 20.509], [-16.021, 3.146, 24.023], [-16.019, 3.145, 21.583], [-16.023, 5.209, 25.1], [-16.017, 5.213, 20.506], [-17.811, 6.239, 24.024], [-17.811, 6.239, 21.584], [-17.81, 8.304, 25.098], [-17.808, 8.302, 20.504], [-19.598, 9.335, 24.024], [-19.601, 9.332, 21.585], [-19.597, 11.401, 25.097], [-19.599, 11.4, 20.511], [-14.234, 6.244, 24.029], [-14.23, 6.245, 21.591], [-14.236, 8.308, 25.104], [-14.233, 8.306, 20.506], [-16.022, 9.337, 24.025], [-16.02, 9.336, 21.586], [-16.022, 11.403, 25.097], [-16.022, 11.401, 20.51], [-17.81, 12.436, 24.025], [-17.811, 12.434, 21.586], [-17.809, 14.5, 25.099], [-17.815, 14.504, 20.512], [-10.659, 6.243, 24.028], [-10.661, 6.243, 21.589], [-10.659, 8.306, 25.106], [-10.657, 8.307, 20.505], [-12.447, 9.338, 24.029], [-12.445, 9.337, 21.59], [-12.448, 11.402, 25.106], [-12.444, 11.396, 20.502], [-14.232, 12.435, 24.024], [-14.228, 12.432, 21.585], [-14.235, 14.5, 25.099], [-14.23, 14.499, 20.509], [-10.661, 12.433, 24.031], [-10.664, 12.432, 21.593], [-10.658, 14.5, 25.102], [-10.663, 14.495, 20.511], [-12.446, 15.535, 24.03], [-12.446, 15.535, 21.592], [-12.446, 17.599, 25.105], [-12.448, 17.599, 20.509], [-0.001, -0.004, 17.231], [-1.953, 2.252, 17.239], [-4.877, -0.565, 17.28], [-7.8, -3.382, 17.257], [-0.976, 7.323, 17.239], [-3.902, 4.507, 17.239], [-6.83, 1.692, 17.284], [-9.75, -1.128, 17.266], [-2.927, 9.572, 17.246], [-5.851, 6.758, 17.238], [-8.779, 3.941, 17.246], [-2.441, -0.283, 17.084], [-4.393, 1.969, 17.087], [-7.313, -0.845, 17.068], [-10.241, -3.661, 17.098], [-3.414, 7.039, 17.077], [-6.341, 4.223, 17.074], [-9.264, 1.405, 17.071], [-1.461, 4.787, 17.102], [-5.364, -3.096, 17.065], [-8.29, 6.474, 17.076], [-0.488, 9.853, 17.073], [-9.265, -4.786, 15.093], [-0.488, 3.66, 15.093], [-3.413, 0.845, 15.093], [-6.339, -1.971, 15.093], [-10.24, 2.534, 15.093], [-2.438, 5.912, 15.093], [-5.364, 3.097, 15.093], [-8.29, 0.282, 15.093], [-1.463, 10.98, 15.093], [-4.389, 8.164, 15.093], [-7.314, 5.349, 15.093], [-0.975, 1.126, 15.164], [-2.926, 3.378, 15.164], [-5.852, 0.563, 15.164], [-8.777, -2.252, 15.164], [-1.95, 8.446, 15.164], [-4.876, 5.631, 15.164], [-7.802, 2.815, 15.164], [0.0, 6.194, 15.164], [-3.901, -1.689, 15.164], [-6.827, 7.883, 15.164], [-9.752, 5.068, 15.164], [-7.802, -3.378, 13.133], [-9.752, -1.126, 13.133], [-1.95, 2.252, 13.133], [-4.876, -0.563, 13.133], [-8.777, 3.941, 13.133], [-0.975, 7.32, 13.133], [-3.901, 4.504, 13.133], [-6.827, 1.689, 13.133], [-10.728, -6.194, 13.133], [-2.926, 9.572, 13.133], [-5.852, 6.757, 13.133], [-10.24, -3.66, 13.073], [-1.463, 4.786, 13.073], [-4.389, 1.971, 13.073], [-7.314, -0.845, 13.073], [-0.488, 9.854, 13.073], [-3.413, 7.038, 13.073], [-6.339, 4.223, 13.073], [-9.265, 1.408, 13.073], [-2.438, -0.282, 13.073], [-5.364, -3.097, 13.073], [-8.29, 6.475, 13.073], [-6.339, -1.971, 11.041], [-8.29, 0.282, 11.041], [-0.488, 3.66, 11.041], [-3.413, 0.845, 11.041], [-7.314, 5.349, 11.041], [-10.24, 2.534, 11.041], [-2.438, 5.912, 11.041], [-5.364, 3.097, 11.041], [-9.265, -4.786, 11.041], [-1.463, 10.98, 11.041], [-4.389, 8.164, 11.041], [-8.777, -2.252, 11.106], [0.0, 6.194, 11.106], [-2.926, 3.378, 11.106], [-5.852, 0.563, 11.106], [-9.752, 5.068, 11.106], [-1.95, 8.446, 11.106], [-4.876, 5.631, 11.106], [-7.802, 2.815, 11.106], [-0.975, 1.126, 11.106], [-3.901, -1.689, 11.106], [-6.827, 7.883, 11.106], [-4.876, -0.563, 9.086], [-6.827, 1.689, 9.086], [-9.752, -1.126, 9.086], [-1.95, 2.252, 9.086], [-5.852, 6.757, 9.086], [-8.777, 3.941, 9.086], [-0.975, 7.32, 9.086], [-3.901, 4.504, 9.086], [-7.802, -3.378, 9.086], [-10.728, -6.194, 9.086], [-2.926, 9.572, 9.086], [-7.314, -0.845, 9.004], [-9.265, 1.408, 9.004], [-1.463, 4.786, 9.004], [-4.389, 1.971, 9.004], [-8.29, 6.475, 9.004], [-0.488, 9.854, 9.004], [-3.413, 7.038, 9.004], [-6.339, 4.223, 9.004], [-10.24, -3.66, 9.004], [-2.438, -0.282, 9.004], [-5.364, -3.097, 9.004], [-3.413, 0.845, 6.907], [-5.364, 3.097, 6.907], [-8.29, 0.282, 6.907], [-0.488, 3.66, 6.907], [-4.389, 8.164, 6.907], [-7.314, 5.349, 6.907], [-10.24, 2.534, 6.907], [-2.438, 5.912, 6.907], [-6.339, -1.971, 6.907], [-9.265, -4.786, 6.907], [-1.463, 10.98, 6.907], [-5.852, 0.563, 7.104], [-7.802, 2.815, 7.104], [0.0, 6.194, 7.104], [-2.926, 3.378, 7.104], [-6.827, 7.883, 7.104], [-9.752, 5.068, 7.104], [-1.95, 8.446, 7.104], [-4.876, 5.631, 7.104], [-8.777, -2.252, 7.104], [-0.975, 1.126, 7.104], [-3.901, -1.689, 7.104]]}}], "run_times": ["starting structure from the learned potential PET-MAD, 2 runs (158 to 180 atoms): 200 to 212 s each on 16 vCPUs (AMD EPYC).", "r²SCAN+rVV10 relaxation in our DFT code, 2 runs (158 to 180 atoms): 3,358 to 3,970 s each on 60 vCPUs (AMD EPYC).", "r²SCAN+rVV10 single point in our DFT code, 2 runs (158 to 180 atoms): 499 to 605 s each on 60 vCPUs (Intel Xeon).", "r²SCAN+rVV10 single points on the whole and its two parts in our DFT code, 2 runs (158 to 180 atoms): 272 to 351 s each on 60 vCPUs (AMD EPYC, Intel Xeon)."]}